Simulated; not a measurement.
{"formula": "C2H3Cl3GaN", "space_group": "Pnma", "property": "spin–orbit splittings at the band edges", "method": {"name": "r²SCAN with spin–orbit coupling", "program": "dft", "known_error": "In our tests on 11 semiconductors with no atom heavier than tellurium, r²SCAN's split-off energies were typically 5% under the measured ones (in Carrier and Wei, arXiv:cond-mat/0403409), while its gaps are usually too narrow, and its spin splittings have had only one test against measurement (Sakano et al., arXiv:1205.3005)."}, "notes": ["The bands, and so the gap, were made self-consistent with spin–orbit coupling, with no atom moved.", "The crystal has an inversion, which with time reversal keeps every level twofold, so no band's spins are split.", "The remaining notes are on the crystal's structure and ground state.", "In a crystal of molecules, the gap in r²SCAN+rVV10 was typically 35 to 45% narrower than by G₀W₀ in our tests."], "values": {"r²SCAN_gap_without_the_coupling_eV": 5.59, "r²SCAN_gap_with_the_coupling_eV": 5.58, "valence_top_at": "Γ", "conduction_bottom_at": "Γ", "valence_spin_splitting_meV": 0, "valence_spin_splitting_coefficient_α_eV_Å": 0, "conduction_spin_splitting_meV": 0, "conduction_spin_splitting_coefficient_α_eV_Å": 0}, "structure": {"cell": {"a": 9.061, "b": 7.246, "c": 10.917}, "sites": [["Ga", "4c", 0.0881, 0.25, 0.1454], ["C", "4c", 0.149, 0.25, 0.5512], ["C", "4c", 0.287, 0.25, 0.4884], ["N", "4c", 0.3983, 0.25, 0.4382], ["H", "4c", 0.0595, 0.25, 0.4842], ["H", "8d", 0.1419, 0.127, 0.6087], ["Cl", "4c", 0.2501, 0.25, 1.001], ["Cl", "8d", 0.0923, 0.0016, 0.2534]], "relaxed_in": "r²SCAN+rVV10", "starting_structure": "a measured one from the Crystallography Open Database"}, "ground_state": {"method": "r²SCAN+rVV10", "program": "dft", "energy_above_hull_meV_per_atom": 200, "magnetic_order": "none"}, "notes_on_the_results": {"notes": ["Without the coupling, neither edge is a threefold level that lies clear of the other bands, so no split-off energy is given."]}, "run_times": {"this_property": ["r²SCAN single point (40 atoms, 16 k-points): 31 s on 4 vCPUs (Intel Xeon).", "r²SCAN single point (40 atoms, 60 k-points): 14 s on 16 vCPUs (Intel Xeon).", "r²SCAN single point with band energies, 2 runs (40 atoms, 16 k-points): 12 s (bands at 40 k-points) and 14 s (bands at 4 k-points) on 16 vCPUs.", "r²SCAN+SOC single point with band energies (40 atoms, 16 k-points, with a search for the band edges over many further k-points): 27 s on 16 vCPUs (Intel Xeon).", "Together these used 20 vCPU-minutes."]}}